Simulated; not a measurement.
{"formula": "V2CuAl", "space_group": "P2_1/m", "property": "Bader charges", "method": {"name": "r²SCAN, with Bader's analysis of the density", "program": "our DFT code", "known_error": "In our tests on over 100 crystals, our DFT code's and VASP's mean charges of an element differed by 0.01 e in the median, and by about 0.3 e at most, in perchlorates, where our DFT code's match a calculation with all the electrons."}, "notes": ["Sites are numbered by element in the order of the structure's list, and are given only where an element's atoms differ by 0.05 e or more.", "A Bader charge is not an oxidation state: in a salt it's usually smaller, and in an alloy it also counts how the atoms share the space.", "Our own script averages the atoms' charges, and gives any maximum of the density on a bond between two like atoms of a non-metal or metalloid to those atoms.", "Electrons between the atoms, as in an electride, count as an atom's unless the density has a maximum there."], "structure": {"cell": {"a": 3.975, "b": 3.137, "c": 8.455, "beta": 91.35}, "sites": [["V", "2e", 0.0061, 0.25, 0.1186], ["V", "2e", 0.4938, 0.25, 0.8753], ["Cu", "2e", 0.5242, 0.25, 0.3786], ["Al", "2e", 0.9771, 0.25, 0.6299]], "relaxed_in": "r²SCAN", "starting_structure": "a calculated one from the Alexandria database"}, "values": {"mean_charges_e": {"V": 0.24, "Cu": -1.25, "Al": 0.78}, "charges_of_unlike_sites_e": {"V1": 0.16, "V2": 0.31}, "mean_basin_volumes_Å3": {"V": 12.4, "Cu": 17.0, "Al": 10.8}}, "ground_state": {"method": "r²SCAN", "program": "our DFT code", "energy_above_hull_meV_per_atom": 80, "magnetic_order": "none"}, "run_times": {"this_property": ["Our DFT code, r²SCAN single point with Bader charges (8 atoms, 792 k-points): 15 s on 16 vCPUs (AMD EPYC)."]}}